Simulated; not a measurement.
{"formula": "AgGaO2", "space_group": "R-3m", "property": "relaxed structure and ground state", "method": {"name": "revPBE", "program": "dft", "in_general": "The crystal is relaxed with density functional theory in a plane-wave PAW code, using revPBE, a GGA functional, with spin. DFT starts from a learned potential's guess (PET-MAD or PET-OMat) where that lies near the starting structure, and from the starting structure too where the guess goes far. A few collinear magnetic orders are tried wherever a moment survives, and the relaxation keeps the starting symmetry unless such an order lowers it. All this is at 0 K, for perfectly ordered crystals, without zero-point energy, spin–orbit coupling, a Hubbard U or long-range dispersion forces."}, "structure": {"cell": {"a": 3.06, "c": 18.917}, "sites": [["Ag", "3a", 0, 0, 0], ["Ga", "3b", 0, 0, 0.5], ["O", "6c", 0, 0, 0.113]], "relaxed_in": "revPBE", "starting_structure": "a calculated one from the Open Quantum Materials Database", "before_relaxation": {"space_group": "R-3m", "cell": {"a": 2.991, "c": 18.741}, "sites": [["Ag", "3a", 0, 0, 0], ["Ga", "3b", 0, 0, 0.5], ["O", "6c", 0, 0, 0.1125]]}}, "values": {"volume_Å3_per_atom": 12.78, "density_g_per_cm3": 6.81, "formation_energy_eV_per_atom": -1.097, "band_gap_eV": 0.52, "least_direct_gap_eV": 1.58, "magnetic_order": "none"}, "notes_on_the_results": {"notes": ["Relaxed AgGaO₂: space group R-3m, 4 atoms in the primitive cell, 12.78 Å³ per atom, 6.81 g/cm³", "Neighbours: Ag has 2 O at 2.14 Å (180° apart) and 6 Ag at 3.06 Å. Ga has 6 O at 2.04 Å [GaO₆ octahedron, angles 83 to 97°]. O has 3 Ga at 2.04 Å and 1 Ag at 2.14 Å. The shortest Ga–Ga distance is 3.06 Å and Ag–Ga 3.61 Å.", "Formation energy: −1.097 eV per atom, from fcc Ag (space group Fm-3m), α-Ga (space group Cmce) and O₂ molecules.", "Magnetism: no moments. No lower state came from starting with parallel or opposed spins.", "Band gap (revPBE): 0.52 eV, indirect, from the zone-boundary point k = (0, 0.5, 1) to Γ. The least direct gap is 1.58 eV, at Γ. Here k is in the reciprocal axes of the conventional cell."]}, "run_times": {"this_calculation": ["revPBE single point, 4 runs: from 4 s (4 atoms, 256 k-points, light settings) to 9 s (8 atoms, 128 k-points, spin-polarised, light settings) on 4 vCPUs, summing to 24 s.", "revPBE relaxation (4 atoms, 400 k-points, 5 steps): 7 s on 4 vCPUs (Intel Xeon).", "revPBE single point with band energies, 2 runs (4 atoms, 400 k-points): 5 s (bands at 14 k-points) and 8 s (bands at 267 k-points) on 4 vCPUs (Intel Xeon).", "Together these used 2.9 vCPU-minutes."]}}